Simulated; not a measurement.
{"formula": "LaCu2P2", "space_group": "P-3m1", "property": "plasma frequency and Fermi velocity", "method": {"name": "r²SCAN", "program": "The DFT code and BoltzTraP2 26.3.1", "known_error": "In our tests on 28 metals, its plasma frequencies missed the measured ones by 13% in the median and were mostly too high, most of all in the magnets Fe and FeSn, at 1.7 and 2.6 times the measured."}, "notes": ["BoltzTraP2 interpolated the bands from 294 irreducible k-points. The sums over the Fermi surface are at 300 K, without spin–orbit coupling. The plasma frequency is Drude's, unscreened. All electrons are taken to have one mean free path λ, which isn't calculated. Correlations that make electrons heavier are left out."], "caution": "The crystal's structure or ground state is in some doubt; see the notes after the results.", "values": {"plasma_frequency_eV": 4.13, "rms_fermi_velocity_1e5_m_per_s": 4.52, "resistivity_times_mean_free_path_1e-16_ohm_m2": 13.9, "lowest_plasma_frequency_eV": 3.99, "highest_plasma_frequency_eV": 4.2, "resistivity_times_mean_free_path_along_best_axis_1e-16_ohm_m2": 13.8, "resistivity_times_mean_free_path_along_worst_axis_1e-16_ohm_m2": 13.9}, "structure": {"cell": {"a": 3.978, "c": 6.723}, "sites": [["La", "1a", 0, 0, 0], ["Cu", "2d", "1/3", "2/3", 0.3704], ["P", "2d", "1/3", "2/3", 0.7191]], "relaxed_in": "r²SCAN", "starting_structure": "a calculated one from the Alexandria database"}, "ground_state": {"method": "r²SCAN", "program": "dft", "energy_above_hull_meV_per_atom": 33, "magnetic_order": "none"}, "notes_on_the_results": {"notes": ["The plasma frequency is 4.20 eV in the ab plane and 3.99 along c, with a root mean square of 4.13. On their own k-mesh, these sums have 0.59 states per eV and atom at the Fermi level.", "The resistivity times λ is 13.8 × 10⁻¹⁶ Ω m² in the ab plane and 13.9 along c, with a harmonic mean of 13.9.", "The remaining notes are on the crystal's structure and ground state.", "Another structure of this formula, one from Alexandria in space group I4/mmm, lies 33 meV per atom below the crystal."]}, "run_times": {"this_property": ["r²SCAN single point with band energies, 3 runs (5 atoms, 576 k-points): from 15 s (bands at 101 k-points) to 21 s (bands at 320 k-points) on 4 vCPUs (Intel Xeon), summing to 56 s.", "BoltzTraP2, band interpolation and Boltzmann transport, 2 runs (5 atoms, 5 bands): 6 s (101 irreducible k-points) and 6 s (294 irreducible k-points) on 4 vCPUs (Intel Xeon).", "Together these used 4.5 vCPU-minutes."]}}